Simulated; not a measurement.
{"formula": "CsCaScBr6", "space_group": "P312", "property": "electric field gradients and quadrupole couplings", "method": {"name": "r²SCAN+rVV10", "program": "dft", "known_error": "In our tests on 74 crystals, 83 quadrupole couplings of various elements lay typically 10% from the measured ones, and within 25% four times in five, though small ones can be far off."}, "notes": ["The gradients are for atoms at rest. Vzz is the tensor's principal value of largest size. A coupling is the size of eQVzz/h, for the isotope's tabulated quadrupole moment Q (Stone, IAEA, INDC(NDS)-0833, 2021).", "The remaining notes are on the crystal's structure and ground state.", "The gap of a halide in r²SCAN+rVV10 is typically 25 to 35% too narrow, by our tests."], "structure": {"cell": {"a": 7.169, "c": 7.909}, "sites": [["Cs", "1a", 0, 0, 0], ["Ca", "1d", "1/3", "2/3", 0.5], ["Sc", "1f", "2/3", "1/3", 0.5], ["Br", "6l", 0.3797, 0.0227, 0.6981]], "relaxed_in": "r²SCAN+rVV10", "starting_structure": "a calculated one from the Alexandria database"}, "values": {"sites": {"Cs": {"Vzz_1e21_V_per_m2": -4.53, "asymmetry": 0.0, "isotope": "133Cs", "quadrupole_coupling_size_MHz": 0.375, "highest_NQR_line_MHz": 0.08}, "Ca": {"Vzz_1e21_V_per_m2": 0.46, "asymmetry": 0.0, "isotope": "43Ca", "quadrupole_coupling_size_MHz": 0.454, "highest_NQR_line_MHz": 0.097}, "Sc": {"Vzz_1e21_V_per_m2": -0.39, "asymmetry": 0.0, "isotope": "45Sc", "quadrupole_coupling_size_MHz": 2.08, "highest_NQR_line_MHz": 0.447}, "Br": {"Vzz_1e21_V_per_m2": 10.8, "asymmetry": 0.72, "Vzz_axis": "towards a neighbouring Sc", "isotope": "79Br", "quadrupole_coupling_size_MHz": 80.3, "highest_NQR_line_MHz": 43.5}}}, "ground_state": {"method": "r²SCAN+rVV10", "program": "dft", "energy_above_hull_meV_per_atom": 45, "magnetic_order": "none"}, "notes_on_the_results": {"notes": ["By Löwdin's projections, Br's p orbital along the axis of Vzz holds 1.76 electrons, and the two across it 1.85 each on average. These counts move charge from anions to cations, so they compare only between sites with like neighbours, and to about 0.03 electron. In our tests an imbalance of under 0.2 electron followed the gradient poorly."]}, "run_times": {"this_property": ["r²SCAN+rVV10 single point with electric field gradients (9 atoms, 150 k-points): 15 s on 4 vCPUs (AMD EPYC).", "r²SCAN+rVV10 single point (9 atoms, 150 k-points): 19 s on 4 vCPUs (AMD EPYC).", "Together these used 2.3 vCPU-minutes."]}}